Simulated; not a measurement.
{"film": "amorphous In–Ga–Zn oxide (In:Ga:Zn = 1:2:1)", "defect": "one added H", "method": "Plane-wave PAW DFT in VASP 6.6.1, with the potentials In_d, Ga_d_GW, Zn, O and H, at 450 eV, in a periodic amorphous cell of about 72 metal atoms, made self-consistent at the one k-point (¼, ¼, ¼). Each run begins with a rough one in PBEsol, which in a charged cell gives a BRMIX warning, as it starts from neutral atoms. Every run is a single point at a structure that r²SCAN relaxed in our DFT code, in a cell that a learned potential had quenched. A defect's structure is a minimum from a search about one site. It needn't be the lowest there, nor its charge the stable one. The cell has one defect for about 100 O, and a uniform background cancels any charge. Its O are matched to the perfect film's by the least movement, which also names any vacant site, and a distance from the defect is from the nearest of that site and its H. r²SCAN and LAK are meta-GGAs, and HSE06 is a screened hybrid. A hyperfine coupling, as ESR or ENDOR sees it, is between the cell's one unpaired electron and a nucleus, with the atoms at rest, scalar relativity and no spin–orbit coupling. It has an isotropic (Fermi contact) part and a dipolar one, and its principal values include both. The core's polarisation is included for O, and left out for the metals. The nuclear g-factors are 5.586 for ¹H, −0.758 for ¹⁷O, 1.231 for ¹¹⁵In, 1.344 for ⁶⁹Ga and 0.350 for ⁶⁷Zn, from PySCF's table. An atom's spin is that within its own sphere, so the atoms' spins add up to less than one, and H's small sphere holds only about 37% of a neutral H atom's. The spread is the share of the atoms over which the spin lies, by the participation ratio of their spins' sizes. The pattern's standard deviation is that in field of all the ESR lines together, resolved splittings included, from the couplings of all the cell's In, Ga and H, taken as those isotopes, over all directions, at a g of 2 and in a much greater field. It isn't one line's width, and where one nucleus gives most of it, ESR may see separate lines. In, Ga and Zn count as bonded to O within 2.65, 2.35 and 2.5 Å, and to H within 2.45, 2.2 and 2.25, and H to O within 1.3.", "film's_making": "The film is modelled by 8 cubic, periodic and stoichiometric cells of 171 atoms, with no surface and no hydrogen of their own. A learned potential cooled each from a melt, at 10 K/ps from 1,900 to 700 K, at no pressure. r²SCAN relaxed the cells to zero pressure, though a cube keeps a shear stress of about 1 GPa, and aged them: it put a vacancy (neutral, and +2) or a proton at each O, or a hydride beside each metal atom, relaxed, undid that and relaxed again, and kept any form that was over 0.04 eV lower with no O–O or metal–metal bond. A wider search can still find lower ones. A sputtered or ALD film isn't made so, and its structure may differ.", "known_errors": "Such a form is almost never the stable one, and many sites have none. Of about 2,100, 99% lay over the mean of the two neighbouring charges in HSE06, and a neutral H atom by 1.7 to 3.2 eV. In eight small radicals in r²SCAN, each element's largest principal values were on average within 3% of those of PySCF with all electrons. In another, whose spin lies in a p orbital of O, r²SCAN's isotropic part there was 50% too large, and HSE06's 4%. At a Zn with spin in its d shell, the core's term that is left out can exceed the isotropic coupling. In six defects' cells in r²SCAN, four k-points moved the largest isotropic coupling by at most 3%, though in three the gap closed, so a larger cell, which wasn't tried, might not hold the electron so. LAK's and HSE06's values are at r²SCAN's structure, and would differ at their own. No second code has repeated a film.", "lab_check": "Against the largest principal values at ten nuclei, of interstitial Zn in ZnSe, H in CaF₂, muonium in MgO and the radicals ZnH, GaO and InO, HSE06's median miss was 5%, with eight within 30%, which passes our bars of 15% and three quarters. r²SCAN's was 5%, and LAK's 6%. But the only Ga and In among them, in GaO and InO, were 46 and 68% too small in HSE06, 30 and 44% in r²SCAN, and 10 and 12% in LAK. We found no measured coupling of a vacancy, or in a film.", "series": "Hyperfine couplings: added H atoms in amorphous In–Ga–Zn oxide (In:Ga:Zn = 1:2:1)", "cell": {"name": "cell 2, site 98", "atoms_with_no_defect": "In18 Ga36 Zn18 O99", "side_Å": 12.88, "film's_density_g/cm³": 5.66}, "charge": "0", "hydrogen_is": "H on metal", "atoms_within_4_Å_of_the_defect_or_described_below,_by_their_numbers_in_this_cell,_xyz_in_Å": "H 171: 0.00 0.00 0.00; Zn 55: -1.27 1.13 0.05; O 87: 2.33 -0.13 -0.01; O 94: -0.27 1.74 1.73; O 146: 0.13 -2.31 0.99; Ga 49: 1.83 1.08 -1.36; O 113: -2.38 -0.35 0.86; O 98: 1.08 -0.60 -2.30; O 100: 0.19 2.02 -1.68; O 82: -1.78 -0.24 -2.06; Ga 20: -0.51 -1.58 -2.27; Ga 28: -1.57 -1.86 1.52; In 0: 1.97 1.10 1.81; O 96: 0.88 -0.41 2.90; Ga 53: -0.95 0.56 3.11; Ga 30: 1.42 -2.26 2.31; Zn 69: -1.05 1.34 -3.09; O 164: -0.50 -3.19 -1.46; O 161: -2.79 2.24 -0.33; O 160: 2.63 2.45 0.19; Ga 41: 0.68 -3.81 -0.08; O 115: -1.58 -1.32 3.30; Zn 58: 0.54 3.51 2.64", "electrons": "one fewer than O²⁻, OH⁻, H⁻ and H₂ need, as with a neutral H atom or a hole on O", "energy_over_the_mean_of_the_two_neighbouring_charges'_forms_(at_−1,_the_one_that_was_searched_as_H⁻_on_metal)_in_HSE06_in_dft,_which_is_positive_if_this_form_is_never_the_stable_one_eV": 2.59, "spin's_spread": {"r²SCAN": 0.034, "LAK": 0.035, "HSE06": 0.029}, "atom_with_the_most_spin_in_its_sphere": {"r²SCAN": "H 171", "LAK": "H 171", "HSE06": "H 171"}, "nuclei,_which_are_any_H_and_the_atoms_with_the_most_spin_or_contact_density": [{"nucleus": "¹H of atom 171", "neighbours_(and_how_many_O_each_metal_has)": "Zn at 1.70 Å (4 O); nearest O at 2.33 and 2.47 Å", "spin_in_s,_p_and_d": {"r²SCAN": "0.262 0.001 0.000", "LAK": "0.262 0.001 0.000", "HSE06": "0.285 0.001 0.000"}, "isotropic_coupling_MHz": {"r²SCAN": 1009, "LAK": 1004, "HSE06": 1082}, "principal_values_MHz": {"r²SCAN": [1007, 1009, 1011], "LAK": [1002, 1005, 1006], "HSE06": [1080, 1082, 1084]}}, {"nucleus": "¹⁷O of atom 94", "neighbours_(and_how_many_O_each_metal_has)": "Ga at 1.94 Å (5 O), Zn at 2.05 Å (4 O), Zn at 2.15 Å (4 O), In at 2.34 Å (6 O)", "from_the_defect_Å": 2.47, "in_the_perfect_film": "Ga at 1.93 Å (5 O), Zn at 2.04 Å (4 O), Zn at 2.10 Å (4 O), In at 2.29 Å (6 O)", "moved_from_there_Å": 0.09, "spin_in_s,_p_and_d": {"r²SCAN": "0.004 0.102 0.000", "LAK": "0.004 0.107 0.000", "HSE06": "0.004 0.097 0.000"}, "isotropic_coupling_MHz": {"r²SCAN": -30.0, "HSE06": -28.2}, "principal_values_MHz": {"r²SCAN": [-10.4, -10.6, -69.0], "LAK": [-15.9, -16.1, -73.2], "HSE06": [-9.4, -9.6, -65.6]}}, {"nucleus": "⁶⁷Zn of atom 55", "neighbours": "O at 1.92, 2.02, 2.05 and 2.43 Å; H at 1.70 Å; nearest metal Ga at 3.13 Å", "from_the_defect_Å": 1.7, "in_the_perfect_film": "O at 1.97, 1.97, 2.02 and 2.04 Å; nearest metal Zn at 3.02 Å", "moved_from_there_Å": 0.13, "spin_in_s,_p_and_d": {"r²SCAN": "0.006 0.021 0.073", "LAK": "0.006 0.019 0.079", "HSE06": "0.010 0.026 0.062"}, "isotropic_coupling_MHz": {"r²SCAN": 22.0, "LAK": 18.5, "HSE06": 34.7}, "principal_values_MHz": {"r²SCAN": [9.4, 10.0, 46.7], "LAK": [5.2, 6.0, 44.2], "HSE06": [22.4, 22.7, 59.1]}}, {"nucleus": "¹⁷O of atom 113", "neighbours_(and_how_many_O_each_metal_has)": "Ga at 1.84 Å (4 O), Ga at 1.92 Å (4 O), Zn at 2.02 Å (4 O)", "from_the_defect_Å": 2.56, "in_the_perfect_film": "Ga at 1.83 Å (4 O), Ga at 1.92 Å (4 O), Zn at 2.02 Å (4 O)", "moved_from_there_Å": 0.17, "spin_in_s,_p_and_d": {"r²SCAN": "0.003 0.053 0.000", "LAK": "0.003 0.054 0.000", "HSE06": "0.003 0.051 0.000"}, "isotropic_coupling_MHz": {"r²SCAN": -25.3, "LAK": -27.6, "HSE06": -24.5}, "principal_values_MHz": {"r²SCAN": [-14.7, -14.9, -46.4], "LAK": [-17.4, -17.6, -47.8], "HSE06": [-14.2, -14.4, -44.8]}}, {"nucleus": "⁶⁷Zn of atom 58", "neighbours": "O at 1.89, 1.92, 1.99 and 2.15 Å; nearest metal In at 2.92 Å", "from_the_defect_Å": 4.43, "in_the_perfect_film": "O at 1.89, 1.93, 2.00 and 2.10 Å; nearest metal In at 2.90 Å", "moved_from_there_Å": 0.05, "spin_in_s,_p_and_d": {"r²SCAN": "-0.001 0.001 0.006", "LAK": "-0.001 0.001 0.006", "HSE06": "-0.001 0.001 0.003"}, "isotropic_coupling_MHz": {"r²SCAN": -5.3, "LAK": -5.1, "HSE06": -4.2}, "principal_values_MHz": {"r²SCAN": [-3.4, -5.8, -6.7], "LAK": [-3.1, -5.6, -6.5], "HSE06": [-2.9, -4.7, -5.1]}}, {"nucleus": "⁶⁹Ga of atom 49", "neighbours": "O at 1.88, 1.88, 1.92, 2.07 and 2.21 Å; nearest metal In at 3.17 Å", "from_the_defect_Å": 2.52, "in_the_perfect_film": "O at 1.84, 1.87, 1.89 and 2.00 Å; nearest metal In at 3.06 Å", "moved_from_there_Å": 0.28, "spin_in_s,_p_and_d": {"r²SCAN": "-0.002 -0.002 0.000", "LAK": "-0.002 -0.002 0.000", "HSE06": "-0.002 -0.002 0.000"}, "isotropic_coupling_MHz": {"r²SCAN": -25.3, "LAK": -27.4, "HSE06": -25.1}, "principal_values_MHz": {"r²SCAN": [-24.8, -25.2, -25.8], "LAK": [-26.8, -27.3, -28.1], "HSE06": [-24.5, -25.2, -25.6]}}, {"nucleus": "¹¹⁵In of atom 0", "neighbours": "O at 2.10, 2.16, 2.21, 2.22, 2.25 and 2.34 Å; nearest metal Zn at 2.92 Å", "from_the_defect_Å": 2.89, "in_the_perfect_film": "O at 2.11, 2.16, 2.22, 2.24, 2.27 and 2.29 Å; nearest metal Zn at 2.90 Å", "moved_from_there_Å": 0.05, "spin_in_s,_p_and_d": {"r²SCAN": "-0.001 -0.002 0.000", "LAK": "-0.001 -0.002 -0.001", "HSE06": "-0.001 -0.002 -0.001"}, "isotropic_coupling_MHz": {"r²SCAN": -27.0, "LAK": -26.7, "HSE06": -28.7}, "principal_values_MHz": {"r²SCAN": [-25.8, -26.8, -28.4], "LAK": [-25.2, -26.6, -28.3], "HSE06": [-27.4, -28.4, -30.2]}}, {"nucleus": "⁶⁹Ga of atom 53", "neighbours": "O at 1.90, 1.94, 1.96, 1.99 and 2.09 Å; nearest metal In at 2.87 Å", "from_the_defect_Å": 3.3, "in_the_perfect_film": "O at 1.92, 1.93, 1.96, 2.01 and 2.08 Å; nearest metal In at 2.88 Å", "moved_from_there_Å": 0.04, "spin_in_s,_p_and_d": {"r²SCAN": "-0.001 -0.001 0.001", "LAK": "-0.001 -0.001 0.001", "HSE06": "-0.001 -0.001 0.001"}, "isotropic_coupling_MHz": {"r²SCAN": -20.5, "LAK": -26.5, "HSE06": -18.8}, "principal_values_MHz": {"r²SCAN": [-19.2, -21.0, -21.3], "LAK": [-25.1, -27.1, -27.4], "HSE06": [-17.8, -19.1, -19.5]}}], "ESR_pattern's_standard_deviation_mT": {"whole": {"r²SCAN": 18.3, "LAK": 18.3, "HSE06": 19.6}, "without_the_nucleus_that_adds_most": {"r²SCAN": 3.5, "LAK": 3.6, "HSE06": 3.5}}, "run_times": ["r²SCAN single point with spin, and hyperfine couplings, in VASP (172 atoms): 1,385 s on 16 vCPUs (Intel Xeon).", "LAK single point with spin, and hyperfine couplings, in VASP (172 atoms): 1,501 s on 16 vCPUs (AMD EPYC).", "HSE06 single point with spin, and hyperfine couplings, in VASP (172 atoms): 3,087 s on 32 vCPUs (AMD EPYC)."]}